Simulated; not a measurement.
{"formula": "WMoTe3Se", "space_group": "P3m1", "property": "infrared spectrum", "method": {"name": "r²SCAN+rVV10, from the harmonic vibrations at Γ and the Born charges, with the response to a field in r²SCAN", "program": "dft", "known_error": "In our tests of r²SCAN on 200 measured infrared and Raman lines of 41 crystals, half of the frequencies were within 1.6% and nine in ten within 7%, soft ones worst, but no intensity was compared with a measurement."}, "notes": ["By symmetry, the optical modes are 11A1 + 11E, seen in both Raman and infrared spectra.", "Only a few kinds of bond are examined in naming a mode's motion, so it may also stretch others.", "The lines are at their harmonic, transverse frequencies. Stability away from Γ wasn't calculated. Intensities are areas, averaged over directions and for a mole of the formula as it's written. A relative one has the largest as 100. Brackets give the direction of the field that is absorbed. Only the main shares of the kinetic energy are given.", "The remaining notes are on the crystal's structure and ground state.", "The ground state's two gaps alone don't show whether spin–orbit coupling has inverted the bands.", "With spin–orbit coupling a gap in r²SCAN+rVV10 is usually too narrow, unless the bands are inverted, so it needn't be nearer the real one than the gap without."], "caution": "Some of these results are doubtful; see the notes after them.", "structure": {"cell": {"a": 3.474, "c": 27.92}, "sites": [["W", "1a", 0, 0, 0], ["W", "1b", "1/3", "2/3", 0.2434], ["Mo", "1a", 0, 0, 0.5001], ["Mo", "1b", "1/3", "2/3", 0.7566], ["Te", "1a", 0, 0, 0.1781], ["Te", "1a", 0, 0, 0.3088], ["Te", "1a", 0, 0, 0.6914], ["Te", "1a", 0, 0, 0.8217], ["Te", "1b", "1/3", "2/3", 0.4349], ["Te", "1b", "1/3", "2/3", 0.5653], ["Se", "1b", "1/3", "2/3", 0.0576], ["Se", "1b", "1/3", "2/3", 0.9424]], "relaxed_in": "r²SCAN+rVV10", "starting_structure": "a calculated one from the Alexandria database"}, "values": {"infrared_active_lines": 22, "strongest_line_cm-1": 241, "its_intensity_km_per_mol": 150, "total_intensity_km_per_mol": 382, "highest_polar_longitudinal_frequency_cm-1": 296, "lines": [{"frequency_cm-1": 15, "symmetry": "E (⊥ c)", "relative_intensity": 0, "raman_active": true, "kinetic_energy": "Te 65%, W 22%"}, {"frequency_cm-1": 16, "symmetry": "E (⊥ c)", "relative_intensity": 0, "raman_active": true, "kinetic_energy": "W 31%, Te 30%, Se 27%"}, {"frequency_cm-1": 23, "symmetry": "E (⊥ c)", "relative_intensity": 0, "raman_active": true, "kinetic_energy": "Te 57%, Mo 17%, W 17%"}, {"frequency_cm-1": 24, "symmetry": "A1 (∥ c)", "relative_intensity": 0, "raman_active": true, "kinetic_energy": "Te 64%, W 23%"}, {"frequency_cm-1": 26, "symmetry": "A1 (∥ c)", "relative_intensity": 0, "raman_active": true, "kinetic_energy": "Te 39%, W 25%, Se 21%"}, {"frequency_cm-1": 36, "symmetry": "A1 (∥ c)", "relative_intensity": 0, "raman_active": true, "kinetic_energy": "Te 48%, W 24%"}, {"frequency_cm-1": 120, "symmetry": "E (⊥ c)", "relative_intensity": 0, "raman_active": true, "kinetic_energy": "Te 100%"}, {"frequency_cm-1": 121, "symmetry": "E (⊥ c)", "relative_intensity": 0, "raman_active": true, "kinetic_energy": "Te 100%"}, {"frequency_cm-1": 125, "symmetry": "E (⊥ c)", "relative_intensity": 0, "raman_active": true, "kinetic_energy": "Te 100%"}, {"frequency_cm-1": 165, "symmetry": "E (⊥ c)", "relative_intensity": 0, "raman_active": true, "kinetic_energy": "Se 100%", "motion": "stretches W–Se"}, {"frequency_cm-1": 175, "symmetry": "A1 (∥ c)", "relative_intensity": 0, "raman_active": true, "kinetic_energy": "Te 100%", "motion": "stretches Mo–Te"}, {"frequency_cm-1": 177, "symmetry": "A1 (∥ c)", "relative_intensity": 0, "raman_active": true, "kinetic_energy": "Te 100%", "motion": "stretches Mo–Te"}, {"frequency_cm-1": 183, "symmetry": "A1 (∥ c)", "relative_intensity": 0, "raman_active": true, "kinetic_energy": "Te 100%"}, {"frequency_cm-1": 201, "symmetry": "E (⊥ c)", "relative_intensity": 41, "raman_active": true, "kinetic_energy": "W 58%, Te 42%"}, {"frequency_cm-1": 230, "symmetry": "E (⊥ c)", "relative_intensity": 6, "raman_active": true, "kinetic_energy": "Se 54%, W 46%", "motion": "stretches W–Se"}, {"frequency_cm-1": 241, "symmetry": "E (⊥ c)", "relative_intensity": 89, "raman_active": true, "kinetic_energy": "Mo 73%, Te 27%", "motion": "stretches Mo–Te"}, {"frequency_cm-1": 241, "symmetry": "E (⊥ c)", "relative_intensity": 100, "raman_active": true, "kinetic_energy": "Mo 73%, Te 27%", "motion": "stretches Mo–Te"}, {"frequency_cm-1": 248, "symmetry": "A1 (∥ c)", "relative_intensity": 0, "raman_active": true, "kinetic_energy": "Se 88%", "motion": "stretches W–Se"}, {"frequency_cm-1": 249, "symmetry": "A1 (∥ c)", "relative_intensity": 3, "raman_active": true, "kinetic_energy": "W 51%, Te 37%"}, {"frequency_cm-1": 289, "symmetry": "A1 (∥ c)", "relative_intensity": 6, "raman_active": true, "kinetic_energy": "Se 52%, W 44%", "motion": "stretches W–Se"}, {"frequency_cm-1": 294, "symmetry": "A1 (∥ c)", "relative_intensity": 9, "raman_active": true, "kinetic_energy": "Mo 70%, Te 27%", "motion": "stretches Mo–Te"}, {"frequency_cm-1": 296, "symmetry": "A1 (∥ c)", "relative_intensity": 0, "raman_active": true, "kinetic_energy": "Mo 72%, Te 27%", "motion": "stretches Mo–Te"}]}, "ground_state": {"method": "r²SCAN+rVV10", "program": "dft", "energy_above_hull_meV_per_atom": 34, "magnetic_order": "none"}, "notes_on_the_results": {"notes": ["The second strongest line, at 241 cm⁻¹, is 89% as strong as the strongest, so a small error could make them change places.", "The Born charges, as means over directions and each element's atoms, are −1.51 for W, −2.50 for Mo, 1.18 for Te and 0.48 for Se. A line's dipole needn't follow from the mean Born charges, since their principal values run from −2.59 to −0.93 for W, from −3.18 to −1.13 for Mo and from 0.50 to 1.59 for Te.", "The lowest vibration at Γ, at 15 cm⁻¹, is too near zero to tell whether the crystal would distort.", "Spin–orbit coupling more than halves the gap in r²SCAN+rVV10, so these values, which leave it out, may be far off.", "The remaining notes are on the crystal's structure and ground state.", "In r²SCAN+rVV10, a gap as narrow as this crystal's is often half the real one, or less."]}, "run_times": {"this_property": ["r²SCAN+rVV10 finite-difference Γ-point phonons with their ground state (12 atoms, 144 k-points): 3.3 min on 16 vCPUs (AMD EPYC).", "r²SCAN DFPT permittivity and Born charges with their ground state (12 atoms, 144 k-points, further k-points of its own for the field's response): 94 s on 16 vCPUs (Intel Xeon).", "Together these used 78 vCPU-minutes."]}}